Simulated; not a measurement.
{"material": "amorphous Ta₅₁Ba₂₅Si₁₇Zr₇ oxide", "nominal_atomic_percent": {"Ba": 8.32, "O": 66.72, "Si": 5.66, "Ta": 16.97, "Zr": 2.33}, "how_its_cells_were_made": "The learned potential PET-MAD-S 1.6 cooled 6 melts of about 99 atoms (starting temperature 4300 to 4500 K) at 94 to 99 K/ps, with its pressure corrected to DFT's, to 45% of their starting temperature, and then to 300 K in a few ps. VASP, in r²SCAN+rVV10 without spin, then relaxed each glass's atoms and volume at 0 K. Springs kept the hot anions from pairing. So fast a quench leaves more disorder than a real glass has, and the composition may really crystallise or unmix.", "cell": "Number 6 of 6. One cell's values scatter about the glass's.", "atoms_in_the_cell": {"Ba": 8, "O": 64, "Si": 6, "Ta": 16, "Zr": 2}, "structure": {"method": "A learned potential's quench, last relaxed in r²SCAN+rVV10 by our DFT code.", "cubic_cell_side_angstrom": 11.391, "positions_angstrom": {"Ba": [[9.76, 5.32, 11.37], [3.18, 8.5, 5.44], [7.24, 8.6, 2.84], [11.23, 2.45, 4.31], [1.59, 4.23, 7.2], [4.34, 0.96, 5.89], [7.6, 1.45, 1.66], [2.61, 3.56, 0.25]], "O": [[7.44, 0.25, 10.49], [4.03, 8.28, 8.16], [1.85, 4.39, 2.58], [7.91, 4.22, 5.22], [9.3, 0.61, 3.54], [0.05, 8.58, 4.23], [2.87, 6.01, 8.89], [4.39, 6.14, 6.71], [9.27, 3.98, 7.67], [9.68, 7.99, 6.64], [7.15, 2.87, 10.37], [11.03, 11.1, 5.66], [4.17, 8.33, 10.81], [10.6, 5.63, 6.48], [2.25, 7.25, 2.59], [0.9, 7.67, 6.63], [3.42, 2.48, 7.7], [5.6, 10.02, 9.39], [6.5, 4.0, 7.6], [0.63, 5.89, 4.27], [2.25, 10.97, 6.78], [3.46, 10.63, 4.04], [9.22, 6.64, 4.17], [6.25, 8.44, 5.49], [7.41, 10.69, 6.64], [9.23, 1.72, 5.8], [7.65, 8.65, 8.39], [10.08, 6.9, 8.94], [6.22, 5.18, 0.04], [9.4, 9.6, 10.32], [0.81, 5.05, 10.12], [0.78, 10.08, 11.34], [1.09, 7.77, 9.49], [5.49, 6.25, 9.09], [1.97, 0.91, 0.84], [7.55, 6.48, 6.71], [7.89, 6.14, 1.92], [3.32, 1.46, 10.17], [4.96, 7.18, 1.84], [0.47, 2.0, 6.85], [2.3, 2.93, 4.97], [2.96, 10.24, 9.55], [4.6, 3.66, 9.75], [2.44, 6.56, 0.09], [11.1, 10.01, 8.16], [4.45, 4.27, 2.03], [0.75, 0.75, 9.28], [3.15, 9.77, 1.53], [8.11, 1.58, 8.29], [7.06, 8.83, 0.13], [0.89, 0.03, 3.18], [9.76, 4.04, 2.74], [6.32, 5.91, 3.89], [3.51, 1.76, 2.89], [5.58, 1.37, 8.84], [9.8, 9.81, 1.94], [6.77, 1.69, 5.77], [4.99, 3.64, 4.94], [6.71, 0.02, 3.66], [3.23, 5.55, 4.3], [8.72, 9.71, 4.79], [7.04, 3.82, 2.48], [8.08, 5.4, 9.37], [10.81, 7.46, 0.55]], "Si": [[4.21, 6.66, 8.23], [4.2, 2.23, 9.04], [4.22, 9.25, 9.48], [1.72, 6.36, 10.04], [7.06, 1.5, 9.5], [1.95, 5.83, 3.33]], "Ta": [[9.06, 5.87, 7.69], [7.95, 0.28, 5.0], [8.05, 2.77, 6.79], [8.37, 4.98, 3.45], [1.91, 0.09, 10.51], [3.41, 7.92, 1.12], [7.43, 9.69, 10.01], [0.61, 0.22, 7.23], [5.96, 5.36, 1.88], [10.79, 7.06, 5.13], [7.74, 8.83, 6.45], [11.25, 8.2, 8.08], [2.66, 0.03, 2.6], [10.56, 9.22, 0.34], [6.35, 4.61, 9.58], [3.51, 3.59, 3.79]], "Zr": [[10.6, 10.38, 3.86], [6.0, 5.25, 5.77]]}}, "density": {"method": "The volume that VASP's r²SCAN+rVV10 gave after the learned potential's quench.", "known_error": "It was 4% from the measured density (root mean square) in 45 oxide glasses and dense films.", "g_per_cm3": 6.03}, "thermal_conductivity": {"method": "Calculated by the harmonic theory of Allen and Feldman, in r²SCAN+rVV10 without spin, by our plane-wave PAW DFT code. That relaxed the cell's atoms again at its volume, to 0.003 eV/Å, and found its force constants by perturbation theory, at 500 eV and Γ. They were interpolated to 4×4×4 wavevectors, with the long-ranged forces of the Born charges. A mode's diffusivity sums its couplings to the others by the heat flux, and we gave that sum's delta function a Gaussian's standard deviation of 1.1 meV, which is four spacings of the lower half of the modes. The modes have Bose–Einstein statistics, and the structure is frozen at every temperature. Anharmonicity, the long free paths of sound waves, any electrons' heat and a film's interfaces are left out.", "known_error": "It usually reads low, and it failed its check on films. For about 55 bulk oxide glasses at room temperature, it gave a median 0.8 of the measured value, and 0.65 to 1.1 for eight in ten. About a quarter of those were measured as diffusivities, which we multiplied by our own heat capacities. For 19 oxide and nitride films the median was 0.8 too, but that range was 0.5 to 1.6, and it predicted the changes between one laboratory's films no better than assuming none. In–Zn and In–Ga–Zn oxides read 0.45 to 0.75, and no oxide of Hf or Zr could be checked. Other temperatures are nearly unchecked, and the cold values can be much lower still, as Si₃N₄'s was at 100 K.", "at_300_k_w_per_m_k": 0.561, "along_x_y_and_z_at_300_k_w_per_m_k": [0.516, 0.571, 0.596], "by_temperature_w_per_m_k": {"100 K": 0.325, "150 K": 0.417, "200 K": 0.48, "250 K": 0.527, "300 K": 0.561, "400 K": 0.606, "500 K": 0.633, "600 K": 0.65}}, "dielectric_response": {"method": "Perturbation theory in r²SCAN+rVV10 by our DFT code, on a shifted 2×2×2 mesh, with the ions' part from the harmonic modes at Γ. One soft mode can dominate that part in a cell.", "known_error": "These weren't themselves checked against measurements. In 356 oxide cells both constants were a median 2% above those of a method in VASP, whose static constant erred by about 25% against measured oxides. That one was 1.6 to 1.8 times too high for five of nine films with much La or Zr, and only 0.4 to 0.6 of the four highest measured constants, those of Nb₂O₅, SrTa₂O₆, LaLuO₃ and a bismuth borate.", "electronic_dielectric_constant": 3.52, "static_dielectric_constant": 16.8, "mean_born_charges_e": {"Ba": 2.83, "O": -2.23, "Si": 3.55, "Ta": 5.49, "Zr": 5.44}}, "run_times": ["r²SCAN+rVV10 relaxation, perturbation theory with a field and Allen–Feldman sums in our DFT code (96 atoms): 563 s on 16 vCPUs (AMD EPYC)."]}